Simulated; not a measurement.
{"formula": "AgNiFeF6", "space_group": "P-31c", "property": "phonon spectrum", "method": {"name": "harmonic phonons by finite displacements in r²SCAN+U", "program": "The DFT code for the forces and phonopy 4.13 for the interpolation, with our own scripts for the force constants and sums", "known_error": "In our tests of r²SCAN on magnetic insulators, mostly with a U, the highest optical frequency at Γ, without any longitudinal shift, was typically 1% from the measured one and at worst 35% (17 crystals), and the entropy, which lacks the spins' part, up to 22% too low (4)."}, "notes": ["The force constants are from frozen waves at 4 distinct wavevectors, on a superlattice that is at least 10 Å across.", "The LO–TO splitting is from Born charges and ε∞ found by perturbation theory with PBEsol+U, on the crystal as relaxed in PBEsol+U, with a U of 3.5 eV on Fe and 6.2 eV on Ni, so the longitudinal modes and the highest frequency are less sure than the rest.", "The optical frequencies at Γ are without the shift of the longitudinal modes.", "The sums over the modes are given whether or not the crystal survives to each temperature, and leave out anharmonicity, thermal expansion and the spins' part.", "An instability between the calculated wavevectors could be missed, as could a weak one to a uniform strain.", "The Debye temperature is that of a Debye spectrum with the same mean frequency, and can lie far from the usual one, which rests on the sound waves.", "The dispersion's lines are in the reciprocal axes of the conventional cell, and run from Γ up to the wave that doubles the primitive cell. A point with * is interpolated, which is least sure for the lowest branches, and can make a real mode imaginary. At ζ = 0 the longitudinal modes have their shift for that direction.", "The remaining notes are on the crystal's structure and ground state.", "In our tests on five chlorides and bromides, the gap in r²SCAN with a U was up to 1.5 eV too narrow. We have tested no fluoride, whose gap may be several eV too narrow.", "r²SCAN+U can choose the wrong magnetic order, or give one to a crystal that really has none."], "caution": "The crystal's structure or ground state is in some doubt; see the notes after the results.", "structure": {"cell": {"a": 5.275, "c": 10.195}, "sites": [["Ag", "2b", 0, 0, 0], ["Ni", "2c", "1/3", "2/3", 0.25], ["Fe", "2d", "2/3", "1/3", 0.25], ["F", "12i", 0.0086, 0.3745, 0.6457]], "relaxed_in": "r²SCAN+U (U = 2.4 eV on Ni and 2.5 eV on Fe)", "starting_structure": "a calculated one from the Alexandria database"}, "values": {"has_imaginary_modes": false, "highest_frequency_cm-1": 526, "optical_frequencies_at_gamma_cm-1": [50, 50, 72, 75, 75, 83, 97, 97, 104, 124, 124, 134, 134, 144, 150, 191, 192, 194, 202, 204, 204, 211, 211, 265, 265, 267, 267, 297, 297, 306, 306, 350, 350, 360, 360, 369, 375, 375, 376, 376, 376, 428, 428, 443, 461, 461, 468, 468, 495, 496, 520], "highest_longitudinal_frequency_at_gamma_cm-1": 526, "frequencies_at_zone_boundary_cm-1": {"A": [30, 30, 30, 30, 49, 49, 89, 89, 89, 89, 104, 104, 128, 128, 128, 128, 147, 147, 190, 190, 199, 199, 208, 208, 208, 208, 266, 266, 266, 266, 302, 302, 302, 302, 354, 354, 354, 354, 376, 376, 376, 376, 376, 376, 428, 428, 465, 465, 465, 465, 496, 496, 520, 520], "M": [36, 44, 52, 58, 74, 76, 80, 82, 83, 88, 90, 117, 134, 137, 145, 154, 161, 170, 170, 180, 184, 189, 190, 193, 194, 208, 237, 244, 266, 267, 313, 314, 321, 325, 353, 355, 365, 367, 367, 369, 393, 393, 406, 413, 427, 430, 432, 439, 477, 480, 495, 498, 499, 524], "L": [47, 47, 54, 54, 66, 66, 81, 81, 88, 88, 107, 107, 135, 135, 150, 150, 167, 167, 171, 171, 188, 188, 191, 191, 202, 202, 240, 240, 266, 266, 313, 313, 325, 325, 354, 354, 361, 361, 371, 371, 390, 390, 416, 416, 430, 430, 431, 431, 474, 474, 497, 497, 513, 513]}, "dispersion_cm-1": {"(ζ, 0, 0)": {"ζ = 0": [0, 0, 0, 50, 50, 72, 75, 75, 83, 97, 104, 105, 124, 124, 134, 134, 144, 150, 191, 192, 194, 202, 204, 211, 211, 214, 265, 265, 267, 267, 297, 297, 306, 306, 350, 350, 360, 360, 369, 375, 375, 376, 376, 428, 428, 432, 443, 461, 461, 468, 495, 496, 520, 526], "ζ = 1/4*": [28, 41, 44, 54, 68, 76, 79, 79, 82, 88, 109, 121, 121, 127, 131, 139, 142, 146, 179, 182, 190, 190, 208, 214, 218, 220, 243, 246, 261, 265, 308, 311, 311, 316, 355, 355, 358, 363, 365, 373, 382, 382, 394, 422, 429, 432, 433, 466, 470, 477, 491, 496, 498, 525], "ζ = 1/2": [36, 44, 52, 58, 74, 76, 80, 82, 83, 88, 90, 117, 134, 137, 145, 154, 161, 170, 170, 180, 184, 189, 190, 193, 194, 208, 237, 244, 266, 267, 313, 314, 321, 325, 353, 355, 365, 367, 367, 369, 393, 393, 406, 413, 427, 430, 432, 439, 477, 480, 495, 498, 499, 524]}, "(ζ, ζ, 0)": {"ζ = 0": [0, 0, 0, 50, 50, 72, 75, 75, 83, 97, 104, 105, 124, 124, 134, 134, 144, 150, 191, 192, 194, 202, 204, 211, 211, 214, 265, 265, 267, 267, 297, 297, 306, 306, 350, 350, 360, 360, 369, 375, 375, 376, 376, 428, 428, 432, 443, 461, 461, 468, 495, 496, 520, 526], "ζ = 1/3*": [59, 59, 62, 62, 80, 80, 82, 85, 85, 85, 104, 104, 117, 130, 149, 149, 159, 159, 166, 166, 177, 177, 211, 213, 221, 221, 229, 229, 254, 256, 313, 313, 322, 322, 352, 352, 373, 374, 374, 377, 389, 397, 404, 404, 424, 424, 433, 433, 489, 493, 493, 499, 499, 508], "ζ = 1/2": [36, 44, 52, 58, 74, 76, 80, 82, 83, 88, 90, 117, 134, 137, 145, 154, 161, 170, 170, 180, 184, 189, 190, 193, 194, 208, 237, 244, 266, 267, 313, 314, 321, 325, 353, 355, 365, 367, 367, 369, 393, 393, 406, 413, 427, 430, 432, 439, 477, 480, 495, 498, 499, 524]}, "(0, 0, ζ)": {"ζ = 0": [0, 0, 0, 50, 50, 72, 75, 75, 97, 97, 100, 104, 124, 124, 134, 134, 144, 151, 191, 192, 194, 202, 204, 204, 211, 211, 265, 265, 267, 267, 297, 297, 306, 306, 350, 350, 360, 360, 375, 375, 375, 376, 376, 376, 428, 428, 461, 461, 468, 468, 495, 496, 508, 520], "ζ = 1/4*": [15, 15, 27, 43, 43, 66, 80, 80, 95, 95, 101, 105, 125, 125, 132, 132, 145, 150, 191, 191, 196, 201, 205, 205, 210, 210, 265, 265, 267, 267, 299, 299, 305, 305, 351, 351, 358, 358, 375, 375, 376, 376, 376, 376, 428, 428, 462, 462, 467, 467, 495, 495, 513, 521], "ζ = 1/2": [30, 30, 30, 30, 49, 49, 89, 89, 89, 89, 104, 104, 128, 128, 128, 128, 147, 147, 190, 190, 199, 199, 208, 208, 208, 208, 266, 266, 266, 266, 302, 302, 302, 302, 354, 354, 354, 354, 376, 376, 376, 376, 376, 376, 428, 428, 465, 465, 465, 465, 496, 496, 520, 520]}}, "density_of_states": {"bin_width_cm-1": 40, "percent_of_modes": [2, 11, 10, 10, 9, 7, 6, 6, 6, 11, 9, 5, 8, 1]}, "mean_frequency_cm-1": 260, "mean_frequency_by_element_cm-1": {"Ag": 83, "Ni": 229, "Fe": 272, "F": 293}, "debye_temperature_of_the_mean_frequency_K": 499, "widest_gap_cm-1": 30, "branch_groups": [{"branches": 30, "range_cm-1": [0, 267], "kinetic_energy_percent": {"F": 54, "Ag": 20, "Ni": 14, "Fe": 12}}, {"branches": 4, "range_cm-1": [297, 325], "kinetic_energy_percent": {"F": 92}}, {"branches": 20, "range_cm-1": [350, 526], "kinetic_energy_percent": {"F": 80, "Fe": 11}}], "zero_point_energy_meV_per_atom": 48.3, "vibrational_free_energy_meV_per_atom": {"50 K": 48, "100 K": 45, "200 K": 31, "298 K": 7, "600 K": -103, "1000 K": -308}, "vibrational_entropy_J_per_K_mol_atoms": {"50 K": 3.0, "100 K": 8.5, "200 K": 18.6, "298 K": 26.6, "600 K": 42.6, "1000 K": 55.0}, "isochoric_heat_capacity_J_per_K_mol_atoms": {"50 K": 5.2, "100 K": 11.0, "200 K": 18.2, "298 K": 21.3, "600 K": 23.9, "1000 K": 24.6}, "isochoric_specific_heat_at_298_K_J_per_g_K": 0.571, "mean_on_site_force_constant_N_per_m": {"Ag": 53, "Ni": 236, "Fe": 327, "F": 116}, "rms_displacement_along_one_axis_at_298_K_Å": {"Ag": 0.125, "Ni": 0.108, "Fe": 0.107, "F": 0.135}, "rms_displacement_along_one_axis_at_0_K_Å": {"Ag": 0.047, "Ni": 0.045, "Fe": 0.044, "F": 0.067}, "rms_displacement_by_axis_at_298_K_Å": {"Ag": {"c": 0.112, "perpendicular to c": 0.13}, "Ni": {"c": 0.129, "perpendicular to c": 0.096}, "Fe": {"c": 0.128, "perpendicular to c": 0.095}, "F": {"c": 0.149, "perpendicular to c": 0.128}}}, "ground_state": {"method": "r²SCAN+U", "program": "dft", "energy_above_hull_meV_per_atom": 34, "magnetic_order": "antiferromagnetic", "kind_of_order_is_decided_in_this_method": false}, "notes_on_the_results": {"notes": ["The zone's boundary is listed only where a wave doubles the cell. The softest mode there has 37% of its kinetic energy on F, 27% on Ag, 19% on Ni and 18% on Fe, and moves the atoms mostly perpendicular to c.", "The forces are those of its calculated antiferromagnetic order at 0 K.", "The remaining notes are on the crystal's structure and ground state.", "The magnetic order is undecided, since the lowest states are too close to rank with confidence."]}, "run_times": {"this_property": ["r²SCAN+U single point, 48 runs (spin-polarised): from 24 s (18 atoms, 144 k-points) to 2.2 min (36 atoms, 72 k-points) on 16 vCPUs (AMD EPYC), summing to 67 min.", "PBEsol+U single point, 2 runs (18 atoms, spin-polarised): 16 s (48 k-points) and 26 s (196 k-points) on 4 vCPUs (AMD EPYC).", "PBEsol+U relaxation (18 atoms, 48 k-points, spin-polarised, 5 steps): 19 s on 4 vCPUs (AMD EPYC).", "PBEsol+U single point with band energies, 3 runs (18 atoms, 196 k-points, spin-polarised): from 18 s (bands at 37 k-points) to 22 s (bands at 42 k-points) on 16 vCPUs (AMD EPYC), summing to 61 s.", "PBEsol+U DFPT permittivity and Born charges with their ground state (18 atoms, 108 k-points, further k-points of its own for the field's response, spin-polarised): 47 s on 16 vCPUs (AMD EPYC).", "phonopy, phonon spectrum and thermal properties from given force constants (18 atoms): 15 s on 4 vCPUs (Intel Xeon).", "phonopy, phonon density of states from given force constants (18 atoms): 5 s on 4 vCPUs (Intel Xeon).", "phonopy, phonon dispersion from given force constants (18 atoms): 1 s on 4 vCPUs (Intel Xeon).", "Together these used 18 vCPU-hours."]}}